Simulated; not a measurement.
{"formula": "ZrTaIr2", "space_group": "Amm2", "property": "Bader charges", "method": {"name": "r²SCAN, with Bader's analysis of the density", "program": "our DFT code", "known_error": "In our tests on over 100 crystals, our DFT code's and VASP's mean charges of an element differed by 0.01 e in the median, and by about 0.3 e at most, in perchlorates, where our DFT code's match a calculation with all the electrons."}, "notes": ["A Bader charge is not an oxidation state: in a salt it's usually smaller, and in an alloy it also counts how the atoms share the space.", "Our own script averages the atoms' charges, and gives any maximum of the density on a bond between two like atoms of a non-metal or metalloid to those atoms.", "Electrons between the atoms, as in an electride, count as an atom's unless the density has a maximum there.", "The values leave out spin–orbit coupling."], "structure": {"cell": {"a": 4.378, "b": 3.091, "c": 10.212}, "sites": [["Zr", "2a", 0, 0, 0], ["Ta", "2b", 0.5, 0, 0.2885], ["Ir", "2a", 0, 0, 0.7394], ["Ir", "2b", 0.5, 0, 0.5535]], "relaxed_in": "r²SCAN", "starting_structure": "a calculated one from the Alexandria database"}, "values": {"mean_charges_e": {"Zr": 1.73, "Ta": 1.5, "Ir": -1.61}, "mean_basin_volumes_Å3": {"Zr": 12.3, "Ta": 13.6, "Ir": 21.6}}, "ground_state": {"method": "r²SCAN", "program": "our DFT code", "energy_above_hull_meV_per_atom": 38, "magnetic_order": "none"}, "notes_on_the_results": {"notes": ["The remaining notes are on the crystal's structure and ground state.", "The crystal's relaxation began in space group Pm with 4 atoms in the primitive cell, and ended within 0.03 Å of the higher symmetry of space group Amm2."]}, "run_times": {"this_property": ["Our DFT code, r²SCAN single point with Bader charges (4 atoms, 2,940 k-points): 39 s on 4 vCPUs (AMD EPYC)."]}}